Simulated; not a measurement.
{"formula": "InGa3O6", "space_group": "Cm", "property": "surface energy and band edges", "of": {"face": "(1 1 0)", "terminations": ["O, with Ga at 0.47 Å beneath it as cut", "O, with Ga at 0.53 Å beneath it as cut"]}, "method": {"name": "r²SCAN on a slab", "program": "dft"}, "notes": ["The cut isn't flat, but goes round some atoms.", "The cut breaks 10.4 Ga–O (1.84 to 2.17 Å) and 5.2 In–O (2.15 to 2.20 Å) bonds per nm², for the two new faces together.", "The slab's two sides differ, so its energy and stress are their means, and any pair of numbers is in the order of the terminations.", "The slab is bare and stoichiometric. A learned potential (PET-OMat) chose its cut.", "The remaining notes are on the crystal's structure and ground state.", "The gap of an oxide of Zn, Cd, In or tetravalent Sn in r²SCAN is often half the real one."], "caution": "Some of these results are doubtful; see the notes after them.", "values": {"mean_surface_energy_J_per_m2": null, "ionisation_energy_eV": null, "electron_affinity_eV": null}, "structure": {"cell": {"a": 11.506, "b": 3.174, "c": 6.763, "beta": 109.02}, "sites": [["In", "2a", 0, 0, 0], ["Ga", "2a", 0.2506, 0, 0.656], ["Ga", "2a", 0.4943, 0, 0.5226], ["Ga", "2a", 0.7876, 0, 0.2452], ["O", "2a", 0.3602, 0, 0.9164], ["O", "2a", 0.3065, 0, 0.4133], ["O", "2a", 0.6669, 0, 0.5822], ["O", "2a", 0.6329, 0, 0.074], ["O", "2a", 0.9572, 0, 0.291], ["O", "2a", 0.9924, 0, 0.6826]], "relaxed_in": "r²SCAN", "starting_structure": "a calculated one from the Alexandria database", "slab": {"atoms": 60, "thickness_A": 18.3, "surface_cell": {"a": 5.97, "b": 6.76, "gamma": 71.7}}}, "ground_state": {"method": "r²SCAN", "program": "dft", "energy_above_hull_meV_per_atom": 96, "magnetic_order": "none"}, "notes_on_the_results": {"notes": ["As cut, the slab has an electric field inside, from a polar cut or from charge that passes between its sides, and it wasn't relaxed. Another termination of this face needn't have one. Such a field tilts a slab's levels, and makes its energy depend on its thickness. So its figures are unreliable, and none is given as a value.", "The remaining notes are on the crystal's structure and ground state.", "The crystal's relaxation moved far from the starting structure."], "on_the_method": {"known_error": "None applies, since it gives no value."}}, "run_times": {"this_property": ["The learned potential PET-OMat, first guess at the structure, which DFT may not use (10 atoms): 10 s on 4 vCPUs (Intel Xeon).", "The learned potential PET-OMat, screening and relaxations of candidate slabs, 6 runs (at most 128 atoms): from 89 s (1 face) to 5.6 min (13 faces) on 16 vCPUs (Intel Xeon), summing to 15 min.", "r²SCAN single point, 24 runs: from 16 s (20 atoms, 72 k-points) to 6.3 min (120 atoms, 40 k-points, cell with vacuum) on 16 vCPUs (AMD EPYC), summing to 40 min.", "r²SCAN single point, 8 runs: from 13 s (10 atoms, 112 k-points) to 3.2 min (10 atoms, 1,800 k-points) on 4 vCPUs, summing to 5.4 min.", "r²SCAN single point with band energies, 2 runs (10 atoms, bands at 1 k-point): 7 s (96 k-points) and 8 s (60 k-points) on 4 vCPUs (AMD EPYC).", "HSE06 single point with band energies (10 atoms, 96 k-points, bands at 3 k-points): 16 s on 16 vCPUs (AMD EPYC).", "Together these used 15 vCPU-hours.", "These runs were for 8 cuts of its faces together."]}}